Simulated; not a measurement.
{"formula": "Pd4Au3Sn2", "space_group": "C2/m", "property": "plasma frequency and Fermi velocity", "method": {"name": "r²SCAN", "program": "The DFT code and BoltzTraP2 26.3.1", "known_error": "In our tests on 28 metals, its plasma frequencies missed the measured ones by 13% in the median and were mostly too high, most of all in the magnets Fe and FeSn, at 1.7 and 2.6 times the measured."}, "notes": ["BoltzTraP2 interpolated the bands from 2684 irreducible k-points. The sums over the Fermi surface are at 300 K, without spin–orbit coupling. The plasma frequency is Drude's, unscreened. All electrons are taken to have one mean free path λ, which isn't calculated. Correlations that make electrons heavier are left out."], "values": {"plasma_frequency_eV": 5.96, "rms_fermi_velocity_1e5_m_per_s": 8.86, "resistivity_times_mean_free_path_1e-16_ohm_m2": 12.9, "lowest_plasma_frequency_eV": 4.62, "highest_plasma_frequency_eV": 7.1, "resistivity_times_mean_free_path_along_best_axis_1e-16_ohm_m2": 9.5, "resistivity_times_mean_free_path_along_worst_axis_1e-16_ohm_m2": 18.7}, "structure": {"cell": {"a": 8.665, "b": 4.155, "c": 8.687, "beta": 102.44}, "sites": [["Pd", "4i", 0.0019, 0, 0.3217], ["Pd", "4i", 0.3301, 0, 0.1119], ["Au", "2a", 0, 0, 0], ["Au", "4i", 0.3392, 0, 0.4494], ["Sn", "4i", 0.3292, 0, 0.7802]], "relaxed_in": "r²SCAN", "starting_structure": "a calculated one from the Alexandria database"}, "ground_state": {"method": "r²SCAN", "program": "dft", "energy_above_hull_meV_per_atom": 35, "magnetic_order": "none"}, "notes_on_the_results": {"notes": ["The plasma frequency is 7.10 eV at 4° from a, 5.89 along b and 4.62 at 4° from the normal to the ab plane, with a root mean square of 5.96. On their own k-mesh, these sums have 0.29 states per eV and atom at the Fermi level.", "The resistivity times λ is 9.50 × 10⁻¹⁶ Ω m² at 5° from a, 13.4 along b and 18.7 at 5° from the normal to the ab plane, with a harmonic mean of 12.9."]}, "run_times": {"this_property": ["r²SCAN single point with band energies, 9 runs (9 atoms, 300 k-points): from 11 s (bands at 148 k-points) to 25 s (bands at 1,024 k-points) on 16 vCPUs (AMD EPYC), summing to 3.0 min.", "BoltzTraP2, band interpolation and Boltzmann transport, 4 runs (9 atoms, 6 bands): from 12 s (148 irreducible k-points) to 39 s (2,684 irreducible k-points) on 4 vCPUs (Intel Xeon), summing to 77 s.", "Together these used 53 vCPU-minutes."]}}